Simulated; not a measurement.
{"formula": "ScAu2Al2", "space_group": "P4/nmm", "property": "optical response and colour of a metal", "method": {"name": "r²SCAN", "program": "dft", "known_error": "In our tests on 21 metals, its reflectance near 633 nm missed the measured one by 4 percentage points in the median, but by 19 to 28 in copper, TiN and AuAl₂, and in an earlier test by 38 in VN."}, "notes": ["The spectrum is that of independent particles, without local fields or spin–orbit coupling. The free electrons' damping isn't calculated, but taken as 0.1 eV. The transitions between bands are smeared by 0.1 eV, and their lifetimes, which would smooth peaks and dips, are left out.", "A reflectance is a flat surface's at normal incidence, and the colour is that of its mirror reflection in daylight. They and ε are means over polarisations. The film is free-standing and has that mean ε, and the sunlight is AM1.5G. The sphere is far smaller than the wavelength, and a value for a range is a mean over photon energy. The dip is the lowest clear local minimum from 390 to 750 nm, and its place is only rough.", "r²SCAN puts the filled d bands of Au too high, so any transitions from them begin too low, in a true metal by some tenths of an eV.", "The lowest plasmon is taken as the first energy at which ε₁ rises through zero with an ε₂ under 2, or under 5 if that zero is sharp. The strongest peak of energy loss can lie far higher. Over 8 eV ε₁ often grazes zero, so the plasmon can be many eV wide, and another zero could have counted. Its energy hasn't been tested against measurement."], "structure": {"origin_choice": 2, "cell": {"a": 4.179, "c": 10.615}, "sites": [["Sc", "2c", 0.25, 0.25, 0.2498], ["Au", "2a", 0.75, 0.25, 0], ["Au", "2c", 0.25, 0.25, 0.6372], ["Al", "2b", 0.75, 0.25, 0.5], ["Al", "2c", 0.25, 0.25, 0.864]], "relaxed_in": "r²SCAN", "starting_structure": "a calculated one from the Alexandria database"}, "values": {"unscreened_plasma_energy_of_free_electrons_eV": 5.38, "least_unscreened_plasma_energy_over_polarisations_eV": 4.71, "polarisation_of_plasmon_and_onset": "across c", "lowest_plasmon_eV": 10.93, "interband_onset_eV": null, "reflectance_percent": {"450 nm": 51, "550 nm": 50, "633 nm": 50, "650 nm": 50}, "permittivity_at_633_nm": {"ε1": -0.67, "ε2": 15}, "dip_in_reflectance": {"wavelength_nm": 510, "reflectance_percent": 48}, "interband_ε2": {"0.5 eV": 58, "0.75 eV": 32, "1 eV": 22, "1.25 eV": 19, "1.5 eV": 18, "2 eV": 15, "3 eV": 15, "5 eV": 6.4}, "plasmonic_quality_−ε1/ε2_at_633_nm": 0.04, "colour_CIELAB": {"L*": 76, "a*": 1, "b*": -2, "C*": 2}, "sunlight_absorbed_by_an_opaque_piece_percent": 39, "daylight_through_a_10_nm_film_percent": 29, "width_of_hyperbolic_range_eV": 0.0, "absorption_of_a_small_sphere_in_water_um2_per_um3": {"400 to 700 nm": 16, "700 to 1350 nm": 6.9}, "mean_interband_ε2_from_800_to_2500_nm": 27}, "ground_state": {"method": "r²SCAN", "program": "dft", "energy_above_hull_meV_per_atom": 82, "magnetic_order": "none"}, "notes_on_the_results": {"notes": ["The free electrons' plasma energy is 5.38 eV (5.7 across c and 4.7 along c). The plasmon is given for light polarised across c, where the crystal conducts best. That polarisation's ε₁ first rises through zero at 1.95 eV, but with an ε₂ of 13 that is too damped to count as a plasmon. The lowest zero that is sharp, or has little loss, is the plasmon at 10.93 eV.", "For light polarised across c, the ε₂ of the transitions between bands is already over 1 at 0.3 eV, the lowest energy that is looked at, so no onset is given. A clear window, in which it stays under 1 just above the plasmon, is looked for only where the plasmon lies under 5 eV.", "At 633 nm, by axis, ε is 0.14 + 13i across c and −2.3 + 18i along c. Depending on the polarisation, it reflects 47% across c and 55% along c, a contrast of 8 points.", "The absorption of a small sphere of it in water has no strong, clear peak between 0.5 and 5 eV, but rises to 87 μm² per μm³ by 5 eV. The sphere's plasmon needs ε₁ near −3.5 and a small ε₂.", "From 1.95 eV to 2.74 eV, ε₁ is negative for one polarisation and positive for another. But to count as hyperbolic it has to be larger in size than ε₂ in both, and no such range is 0.05 eV wide. Within that stretch it comes nearest at 2.16 eV, where ε is 1.7 + 15i across c and −3.5 + 17i along c."]}, "run_times": {"this_property": ["r²SCAN single point with independent-particle optics (10 atoms, 324 k-points, 162-point k-mesh for the optics, 123 bands, k·p interpolation between the k-points): 1.8 min on 4 vCPUs (Intel Xeon)."]}}